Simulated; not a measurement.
{"formula": "NaCrP2Se6", "space_group": "C2", "property": "one free layer's structure and bands, and the energy to peel it off the crystal", "method": {"name": "r²SCAN+rVV10, with HSE06 for the gap that is marked so", "program": "dft", "known_error": "Layers with moments or a Hubbard U are all but untested against measurement, and in our tests of r²SCAN+rVV10 on others its exfoliation energies lay within the wide scatter of measurements for three crystals and 35% under the one measurement for a fourth, the gaps of 11 monolayers were on average a fifth narrower than tunnelling spectra give on a substrate (which itself narrows them), and the ionisation energies of three dichalcogenides were within 0.15 eV of the usual values on a substrate, so that with the narrow gaps their affinities came out 0.4 to 0.6 eV too large, while wide-gap BN's ionisation energy was 1.5 eV too small. Those tests were all without HSE06."}, "notes": ["The layer's values leave out spin–orbit coupling.", "The free layer keeps the order of spins that it has within the crystal, and no other was tried.", "The shortest contact between the crystal's layers is Se–Se.", "The layer was relaxed with about 14 Å of vacuum between its images, keeping its symmetry, and wasn't tested for distortions or unstable vibrations. Its cell is converged to about 0.3% by its stress, with any steps made between relaxations in fixed cells.", "The space group and the ground state are the bulk crystal's, as are the sizes of the errors in the later notes, though their warnings about the method hold for the layer too.", "The remaining notes are on the crystal's structure and ground state.", "Without a U, the gap in r²SCAN+rVV10 of a compound with moments on an open d shell can be several times too narrow.", "r²SCAN+rVV10 can choose the wrong magnetic order, or give one to a crystal that really has none."], "caution": "Some of these results are doubtful; see the notes after them.", "values": {"exfoliation_energy_meV_per_Å2": 15.2, "exfoliation_energy_meV_per_atom": 54, "layer_band_gap_eV": 1.35, "layer_gap_is_direct": true, "layer_valence_top_at": "K", "layer_conduction_bottom_at": "K", "layer_band_gap_hse06_eV": 2.11, "layer_ionisation_energy_eV": 6.04, "layer_electron_affinity_eV": 4.68, "layer_magnetic_order": "ferromagnetic", "layer_net_moment_μB_per_formula_unit": 3.0, "layer_thickness_between_outermost_nuclei_Å": 3.41, "layer_strain_when_freed_percent": {"least": -0.1, "greatest": 0.1}, "layer_spacing_in_the_crystal_Å": 6.77, "shortest_contact_between_layers_Å": 3.85}, "structure": {"free_layer": {"layer_group_in_its_standard_setting": "p312", "cell": {"a": 6.391, "b": 6.391, "gamma": 120.0}, "columns": ["element", "x", "y", "height_Å", "moment_within_its_sphere_μB"], "atoms": [["Na", 0.6667, 0.3333, 0.0, 0.0], ["Cr", 0.3333, 0.6667, 0.0, 2.9], ["P", 0.0, 0.0, -1.097, 0.01], ["P", 0.0, 0.0, 1.097, 0.01], ["Se", 0.0472, 0.3534, -1.705, -0.02], ["Se", 0.3062, 0.9528, -1.705, -0.02], ["Se", 0.6466, 0.6938, -1.705, -0.02], ["Se", 0.0472, 0.6938, 1.705, -0.02], ["Se", 0.3062, 0.3534, 1.705, -0.02], ["Se", 0.6466, 0.9528, 1.705, -0.02]], "relaxed_in": "r²SCAN+rVV10"}, "bulk_crystal": {"cell": {"a": 6.388, "b": 11.076, "c": 7.057, "beta": 106.45}, "sites": [["Na", "2a", 0, 0, 0], ["Cr", "2a", 0, 0.6663, 0], ["P", "4c", 0.0509, 0.3336, 0.1622], ["Se", "4c", 0.2085, 0.51, 0.2537], ["Se", "4c", 0.222, 0.6798, 0.7498], ["Se", "4c", 0.248, 0.8099, 0.251]], "relaxed_in": "r²SCAN+rVV10", "starting_structure": "a calculated one, made by putting other elements into a structure from the Materials Project or the Crystallography Open Database and relaxing it with the learned potential PET-OMat"}}, "ground_state": {"method": "r²SCAN+rVV10", "program": "dft", "energy_above_hull_meV_per_atom": 0, "magnetic_order": "ferromagnetic", "kind_of_order_is_decided_in_this_method": false}, "notes_on_the_results": {"notes": ["Where the edges lie is less sure than the gap, since other valleys may come close.", "In HSE06, by the DFT code, at the same positions and without spin–orbit coupling, the layer's gap is 2.11 eV. The crystal's gap in HSE06 is 1.93 eV.", "The remaining notes are on the crystal's structure and ground state.", "The magnetic order is undecided, since the lowest states are too close to rank with confidence.", "The gap depends on the order: in r²SCAN+rVV10 and on the same k-points, another state, with opposed spins and no net moment, has a gap that is 0.12 eV wider."]}, "run_times": {"this_property": ["r²SCAN+rVV10 single point, 7 runs (10 atoms, spin-polarised): from 17 s (16 k-points, cell with vacuum) to 25 s (4×4×4 k-mesh) on 4 vCPUs (AMD EPYC), summing to 2.6 min.", "r²SCAN+rVV10 single point, 2 runs (10 atoms, 4×4×4 k-mesh, spin-polarised): 8 to 13 s each on 16 vCPUs (AMD EPYC).", "r²SCAN+rVV10 relaxation in a fixed cell (10 atoms, 16 k-points, spin-polarised, cell with vacuum, 4 steps): 11 s on 16 vCPUs (AMD EPYC).", "r²SCAN+rVV10 single point with band energies, 2 runs (10 atoms, 16 k-points, spin-polarised, cell with vacuum): 13 s (bands at 18 k-points) and 13 s (bands at 14 k-points) on 16 vCPUs (AMD EPYC).", "HSE06 single point with band energies, 2 runs (10 atoms, spin-polarised): 36 s (30 k-points, bands at 5 k-points) and 37 s (12 k-points, bands at 3 k-points, cell with vacuum) on 16 vCPUs (AMD EPYC).", "Together these used 45 vCPU-minutes."]}}